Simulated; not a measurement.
{"formula": "Hf9Mo4P", "space_group": "P6_3/mmc", "property": "electric field gradients and quadrupole couplings", "method": {"name": "r²SCAN", "program": "dft", "known_error": "In our tests on 74 crystals, 83 quadrupole couplings of various elements lay typically 10% from the measured ones, and within 25% four times in five, though small ones can be far off."}, "notes": ["The gradients are for atoms at rest. Vzz is the tensor's principal value of largest size. A coupling is the size of eQVzz/h, for the isotope's tabulated quadrupole moment Q (Stone, IAEA, INDC(NDS)-0833, 2021). A site's number counts its element's sites in the structure's order.", "Spin–orbit coupling is left out, which can move the gradients at and beside Hf. In our tests it moved some heavy elements' by next to nothing, and Bi's in Bi₂Se₃ by over half."], "caution": "Some of these results are doubtful; see the notes after them.", "structure": {"cell": {"a": 8.627, "c": 8.583}, "sites": [["Hf", "6h", 0.5396, 0.0792, 0.25], ["Hf", "12k", 0.1978, 0.3956, 0.047], ["Mo", "2a", 0, 0, 0], ["Mo", "6h", 0.8902, 0.7804, 0.25], ["P", "2c", "1/3", "2/3", 0.25]], "relaxed_in": "r²SCAN", "starting_structure": "a calculated one from the Materials Project"}, "values": {"sites": {"Hf1": {"Vzz_1e21_V_per_m2": -36.3, "asymmetry": 0.21, "Vzz_axis": "at right angles to c (towards a neighbouring Mo)", "isotope": "177Hf", "quadrupole_coupling_size_MHz": 2961, "highest_NQR_line_MHz": 632}, "Hf2": {"Vzz_1e21_V_per_m2": -11.2, "asymmetry": 0.91, "Vzz_axis": "towards a neighbouring Mo", "isotope": "177Hf", "quadrupole_coupling_size_MHz": 914, "highest_NQR_line_MHz": 178}, "Mo1": {"Vzz_1e21_V_per_m2": 8.29, "asymmetry": 0.0, "isotope": "95Mo", "quadrupole_coupling_size_MHz": 4.41, "highest_NQR_line_MHz": 1.32}, "Mo2": {"Vzz_1e21_V_per_m2": 2.87, "asymmetry": 0.55, "isotope": "95Mo", "quadrupole_coupling_size_MHz": 1.53, "highest_NQR_line_MHz": 0.434}, "P": {"Vzz_1e21_V_per_m2": -2.99, "asymmetry": 0.0}}}, "ground_state": {"method": "r²SCAN", "program": "dft", "energy_above_hull_meV_per_atom": 0, "magnetic_order": "none"}, "notes_on_the_results": {"notes": ["At Mo1, Mo2 and P, a coarser mesh of k-points may change the gradient by up to a quarter, or by 0.04 × 10²¹ V/m² where it is small.", "Where the asymmetry is near 1, Vzz's sign and axis say little."]}, "run_times": {"this_property": ["r²SCAN single point with electric field gradients, 2 runs (28 atoms): 24 s (5×5×5 k-mesh) and 39 s (6×6×6 k-mesh) on 16 vCPUs (AMD EPYC)."]}}